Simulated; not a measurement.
{"formula": "Tm2ZnS4", "space_group": "Pnma", "property": "effective masses", "method": {"name": "r²SCAN without spin–orbit coupling or phonons, as the bare bands' conductivity masses, averaged over each edge's carriers at 300 K", "program": "Our DFT code and BoltzTraP2 26.3.1", "known_error": "We have no test with 4f electrons in the core, and in our tests against HSE06 with spin–orbit coupling, r²SCAN's mean masses were 8% off for the electrons of 12 semiconductors and 13% off for the holes of nine, which were mostly too light."}, "notes": ["A carrier's mass is the harmonic mean over directions.", "The distance to the next band is the least at one k-point, among the states within 0.1 eV of the edge.", "Real 4f levels, which are left out, can lie within the gap, and then take the place of a band edge.", "The remaining notes are on the crystal's structure and ground state.", "Tm is calculated as trivalent, with its 4f electrons held in the core, so their moment and levels are left out. Its PAW file is pslibrary's, regenerated with an added f projector that was set by agreement with VASP.", "Tm's empty 4f level may really lie below the conduction band, and narrow the gap.", "The gap in r²SCAN is usually too narrow, unless a real 4f level lies inside it."], "caution": "The crystal's structure or ground state is in some doubt; see the notes after the results.", "structure": {"cell": {"a": 13.311, "b": 7.748, "c": 6.253}, "sites": [["Tm", "4a", 0, 0, 0], ["Tm", "4c", 0.2345, 0.25, 0.4962], ["Zn", "4c", 0.4084, 0.25, 0.912], ["S", "4c", 0.0707, 0.25, 0.7442], ["S", "4c", 0.4099, 0.25, 0.2761], ["S", "8d", 0.1681, 0.5121, 0.2436]], "relaxed_in": "r²SCAN", "starting_structure": "a measured one from the Crystallography Open Database"}, "values": {"electron_mass_mₑ": 0.65, "electron_masses_by_direction_mₑ": {"along b": 0.39, "along a": 0.61, "along c": 2.3}, "electron_density_of_states_mass_mₑ": 1.2, "effective_density_of_conduction_states_at_300_K_per_cm3": 3.2e+19, "conduction_bottom_at": "Γ", "distance_to_the_next_conduction_band_eV": 0.0, "hole_mass_mₑ": 0.8, "hole_masses_by_direction_mₑ": {"along a": 0.55, "along b": 0.95, "along c": 1.1}, "hole_density_of_states_mass_mₑ": 0.87, "effective_density_of_valence_states_at_300_K_per_cm3": 2e+19, "valence_top_at": "Γ", "distance_to_the_next_valence_band_eV": 0.0}, "ground_state": {"method": "r²SCAN", "program": "our DFT code", "energy_above_hull_meV_per_atom": 10, "magnetic_order_without_4f_moments": "none"}, "notes_on_the_results": {"notes": ["The remaining notes are on the crystal's structure and ground state.", "Learned potentials relaxed some other structures of this formula and put them higher, and DFT didn't calculate them, so one may still be lower."]}, "run_times": {"this_property": ["Our DFT code, r²SCAN single point with band energies, 6 runs (28 atoms, 18 k-points): from 13 s (bands at 24 k-points) to 58 s (bands at 320 k-points) on 16 vCPUs (AMD EPYC), summing to 4.5 min.", "BoltzTraP2, band interpolation and Boltzmann transport (28 atoms, 9 bands, 620 irreducible k-points): 10 s on 4 vCPUs (AMD EPYC).", "Together these used 73 vCPU-minutes."]}}